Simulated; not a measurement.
{"formula": "C15H13NiS4", "space_group": "P-1", "property": "effective masses", "method": {"name": "r²SCAN+rVV10 without spin–orbit coupling or phonons, as the bare bands' conductivity masses, averaged over each edge's carriers at 300 K", "program": "The DFT code and BoltzTraP2 26.3.1"}, "notes": ["A carrier's mass is the harmonic mean over directions.", "The distance to the next band is the least at one k-point, among the states within 0.1 eV of the edge.", "The moments are held in their order, which a real crystal may have lost at 300 K. Another order, even of nearly the same energy, can halve or double a heavy mass.", "Values are capped at 50 mₑ. A heavier mass is only rough, and the interpolation's noise can make it far too light.", "Coordinates of k are in the reciprocal axes of the conventional cell.", "The remaining notes are on the crystal's structure and ground state.", "Without a U, the gap in r²SCAN+rVV10 of a compound with moments on an open d shell can be several times too narrow.", "r²SCAN+rVV10 can choose the wrong magnetic order, or give one to a crystal that really has none."], "caution": "Some of these results are doubtful; see the notes after them.", "values": {"electron_mass_mₑ": "over 50", "electron_masses_by_direction_mₑ": {"along b": 23, "at 10° from the normal to the bc plane": "over 50", "at 4° from the normal to the ab plane": "over 50"}, "electron_density_of_states_mass_mₑ": 13, "effective_density_of_conduction_states_at_300_K_per_cm3": 1.1e+21, "conduction_bottom_at": "Γ", "distance_to_the_next_conduction_band_of_its_spin_eV": 0.3, "hole_mass_mₑ": 13, "hole_masses_by_direction_mₑ": {"at 17° from [111]": 7.6, "at 10° from [1−11]": 14, "at 26° from [1−1−1]": "over 50"}, "hole_density_of_states_mass_mₑ": 7.0, "effective_density_of_valence_states_at_300_K_per_cm3": 4.6e+20, "valence_top_at": "zone-boundary point k = (0.5, 0.5, 0.5)", "distance_to_the_next_valence_band_of_its_spin_eV": 0.66}, "structure": {"cell": {"a": 8.692, "b": 9.082, "c": 10.209, "alpha": 86.88, "beta": 83.14, "gamma": 62.2}, "sites": [["Ni", "2i", 0.227, 0.2361, 0.2118], ["C", "2i", 0.0491, 0.0996, 0.7283], ["C", "2i", 0.0581, 0.6934, 0.9669], ["C", "2i", 0.0896, 0.2585, 0.9459], ["C", "2i", 0.1293, 0.8305, 0.3165], ["C", "2i", 0.1483, 0.8026, 0.451], ["C", "2i", 0.2116, 0.2946, 0.4084], ["C", "2i", 0.2721, 0.8001, 0.0808], ["C", "2i", 0.2801, 0.7826, 0.2265], ["C", "2i", 0.2958, 0.3765, 0.3303], ["C", "2i", 0.3124, 0.7277, 0.4966], ["C", "2i", 0.3174, 0.1184, 0.3922], ["C", "2i", 0.4467, 0.2521, 0.2596], ["C", "2i", 0.444, 0.7094, 0.2736], ["C", "2i", 0.4611, 0.092, 0.299], ["C", "2i", 0.461, 0.6814, 0.4073], ["H", "2i", 0.0682, 0.0165, 0.8127], ["H", "2i", 0.0324, 0.8406, 0.5213], ["H", "2i", 0.089, 0.355, 0.4703], ["H", "2i", 0.1497, 0.0308, 0.6486], ["H", "2i", 0.158, 0.9107, 0.0518], ["H", "2i", 0.2468, 0.509, 0.3189], ["H", "2i", 0.2886, 0.0222, 0.4367], ["H", "2i", 0.3232, 0.7048, 0.6013], ["H", "2i", 0.3891, 0.8044, 0.033], ["H", "2i", 0.4103, 0.3765, 0.5587], ["H", "2i", 0.4401, 0.3268, 0.7963], ["H", "2i", 0.4383, 0.0272, 0.7389], ["H", "2i", 0.4649, 0.7247, 0.8121], ["S", "2i", 0.0393, 0.6957, 0.7998], ["S", "2i", 0.0963, 0.268, 0.7737], ["S", "2i", 0.2713, 0.6176, 0.009], ["S", "2i", 0.2887, 0.1925, 0.0068]], "relaxed_in": "r²SCAN+rVV10", "starting_structure": "a measured one from the Crystallography Open Database"}, "ground_state": {"method": "r²SCAN+rVV10", "program": "dft", "energy_above_hull_meV_per_atom": 204, "magnetic_order": "antiferromagnetic"}, "notes_on_the_results": {"notes": ["Electrons, whose edge lies at Γ: 23.4 mₑ along b, 130 at 10° from the normal to the bc plane and 430 at 4° from the normal to the ab plane, with a harmonic mean of 57. Their density-of-states mass, with all bands and valleys, is 12.7 mₑ. At the edge's own wavevector, the next band of its spin lies 0.39 eV higher. Among the states within 0.1 eV of the edge, that vertical distance falls to about 0.30 eV.", "Holes, whose edge lies at the zone-boundary point k = (0.5, 0.5, 0.5): 7.64 mₑ at 17° from [111], 13.8 at 10° from [1−11] and 52 at 26° from [1−1−1], with a harmonic mean of 13.5. Their density-of-states mass, with all bands and valleys, is 7.00 mₑ. At the edge's own wavevector, the next band of its spin lies 0.77 eV lower. Among the states within 0.1 eV of the edge, that vertical distance falls to about 0.66 eV.", "The gap of these bands, 0.76 eV, is well under HSE06's, 1.76, but HSE06 can overstate the gaps of such compounds, so either may be the nearer.", "The remaining notes are on the crystal's structure and ground state.", "Its volume ends 5% smaller than in the measured structure from which it began. The calculation leaves out thermal and zero-point expansion."], "on_the_method": {"known_error": "We have no test on magnets or on crystals of molecules or on bands as narrow as its electrons' and holes', whose masses depend strongly on the functional, and whose real carriers often hop as small polarons."}}, "run_times": {"this_property": ["r²SCAN+rVV10 single point with band energies, 4 runs (66 atoms, 60 k-points, spin-polarised): from 4.1 min (bands at 42 k-points) to 9.7 min (bands at 320 k-points) on 16 vCPUs (Intel Xeon), summing to 29 min.", "BoltzTraP2, band interpolation and Boltzmann transport (66 atoms, 6 bands, 115 irreducible k-points): 2 s on 4 vCPUs (AMD EPYC).", "Together these used 7.6 vCPU-hours."]}}